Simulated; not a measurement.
{"pair": "Zr–Bi", "atomic_numbers": [40, 83], "series": ["Short-range repulsion between Zr and another atom", "Short-range repulsion between Bi and another atom"], "about": "The energy of two neutral atoms as they're pushed together, over that of the separate atoms in the same method. It sets how an ion scatters and slows in plasma etching, sputtering and implantation. Each value is that of the lowest electronic state found with the nuclei at rest. A real collision can be too fast to stay in that state, and can eject electrons, and in a solid the neighbours change the last few eV.", "method": "All-electron calculations in PySCF, spin-unrestricted, with scalar relativity (spin-free X2C), Gaussian nuclei, density fitting and no spin–orbit coupling. The basis is Dyall's uncontracted all-electron triple-zeta one, to which we added even-tempered diffuse functions, and d and f functions in its gaps. It has no counterpoise correction. Of the functionals, r²SCAN is the main one, and only ωB97M-V has a term for dispersion.", "search": "At each distance r²SCAN searched the spins and the numbers of filled σ, π, δ and φ orbitals, in the like double-zeta basis, with real orbitals and the symmetry C2v. It moved one electron at a time, tried the neighbouring distances' configurations and orbitals, and tried opposite spins on the two atoms. The other methods ranked up to twelve of its configurations within 2 eV of its lowest, in that basis. Its own lowest few and each of theirs were then run in the triple-zeta basis, where each method gives its lowest. They all start from r²SCAN's orbitals, so they can miss a state that it puts higher or lacks, as where Hartree–Fock would part the two spins further, or slide into another of the same symmetry. No solution's stability was tested, so one may be a saddle point, and too high. For each free atom, up to eight within 2 eV were run in every method. A d-block atom was also run from every high-spin filling of its s and d orbitals, and of their hybrids. Under about 100 eV, Hartree–Fock then made a like search of its own for the pair, and gives the lower of its two results. MP2 and CCSD(T) weren't run on that search's states.", "correlated_methods": "CCSD(T) is unrestricted MP2 in the triple-zeta basis, plus the difference between CCSD(T) and MP2 in the double-zeta one, without its highest empty orbitals. For the pair it's the lowest over the configurations that are lowest in r²SCAN, ωB97M-V or MP2. A run with an amplitude over 0.6 has broken down, and isn't counted, for the pair or for an atom. CCSD(T) also needs the same Hartree–Fock determinant in both bases. So under 100 eV it isn't given where a jump in the difference between their MP2 correlation energies suggests otherwise, as at about 0.2% of points. MP2 and CCSD(T) correlate the outer 33 of the 123 electrons, and are given only at distances where a gap still lies between those and the rest. In MP2 tests of four heavy pairs that freeze shallow shells, that raised the repulsion by up to 4% at 20 to 110 eV, and by up to 16% at a few eV.", "formulas": "ZBL, Kr–C and Molière aren't calculations of this pair. They're the general screened Coulomb formulas that simulators of sputtering and implantation use, with the last two on Firsov's screening length, as in SDTrimSP's manual (Mutzke et al., report IPP 2019-02).", "numerical_checks": "A sample of 89 pairs was searched again, about twice as widely. Atoms with open d shells are the hardest to search, and there is one such atom in 39 of those pairs, and two in 14. Of the sample's 1845 distances, the second search was over 0.05 eV lower at 5 (at worst by 0.08 eV, for Mg–La at 2.2 Å, or 4% of its energy of 2.11 eV), and the first at 4 (at worst by 0.12 eV, for Br–Zr at 2 Å, or 7.1% of its energy of -1.67 eV). At 24 test geometries of 12 pairs, a much finer grid, exact integrals on the same density, and dropping fewer nearly dependent functions each moved r²SCAN's repulsion by at most 0.004 eV, and at most 0.7%.", "lab_check": "This sort of pair hasn't been checked against measurements, which we have only for pairs of noble gases. Pairs of noble gases missed our check against 26 curves of 14 pairs, which were fitted to the scattering of fast beams between 1954 and 1974, and mostly come from one review (Leonas, Sov. Phys. Usp. 15, 266 (1973)). At the middles of those curves, from 0.4 to 78 eV, r²SCAN's closest approach is off by a mean 5.4% (the mark was 5%, the signed mean is +3.7% and the worst 13%), CCSD(T)'s by 5.4% and the ZBL formula's by 9.7%. In its changes between pairs, of a mean 0.61 Å, r²SCAN is off by 21% (the mark was a third), with the right sign in 219 of the 222 over 0.1 Å.", "doubts": ["CCSD(T) puts the free Zr atom's configuration that is lowest in r²SCAN 0.7 eV over another. So the two methods' curves end in unlike atoms, and r²SCAN's last few eV are less sure, as are the formulas' errors against them.", "All the methods lack spin–orbit coupling, which is strong in Bi. In rough tests of six pairs with W, Pt, Pb or Bi (smeared r²SCAN without spin, in the double-zeta basis), it raised the repulsion by 8 to 48% at 2 to 5 eV, and moved it by up to 5% near 35 eV, and by at most 0.6% over 200 eV. So the last few eV are probably too low, and the free atom's spin needn't be the real one's.", "Some of these results are doubtful; see the notes after them."], "free_atoms_in_r²SCAN": {"Zr": {"spin": 4, "highest_filled_level_eV": -3.19, "spin_in_other_methods": {"LDA": 2, "ωB97M-V": 2, "Hartree–Fock": 2, "MP2": 2, "CCSD(T)": 2}}, "Bi": {"spin": 3, "highest_filled_level_eV": -5.56}}, "energies_eV": [{"distance_Å": 0.35, "r²SCAN": 11119.5, "LDA": 11090.8, "PBE0": 11112.1, "ωB97M-V": 11118.2, "Hartree–Fock": 11138.7, "ZBL": 11956.8, "Kr–C": 10594.4, "Molière": 12205.0}, {"distance_Å": 0.4, "r²SCAN": 7657.0, "LDA": 7632.5, "PBE0": 7650.9, "ωB97M-V": 7656.2, "Hartree–Fock": 7674.7, "ZBL": 8203.8, "Kr–C": 7188.2, "Molière": 8663.5}, {"distance_Å": 0.45, "r²SCAN": 5363.8, "LDA": 5345.0, "PBE0": 5359.1, "ωB97M-V": 5363.6, "Hartree–Fock": 5376.3, "ZBL": 5789.2, "Kr–C": 5011.1, "Molière": 6277.1}, {"distance_Å": 0.5, "r²SCAN": 3849.5, "LDA": 3834.2, "PBE0": 3846.0, "ωB97M-V": 3849.4, "Hartree–Fock": 3860.1, "MP2": 3850.9, "CCSD(T)": 3852.8, "ZBL": 4179.2, "Kr–C": 3572.5, "Molière": 4617.1}, {"distance_Å": 0.6, "r²SCAN": 2134.2, "LDA": 2122.0, "PBE0": 2131.4, "ωB97M-V": 2133.9, "Hartree–Fock": 2143.5, "MP2": 2134.7, "CCSD(T)": 2136.6, "ZBL": 2295.7, "Kr–C": 1914.6, "Molière": 2579.6}, {"distance_Å": 0.7, "r²SCAN": 1257.2, "LDA": 1247.1, "PBE0": 1255.0, "ωB97M-V": 1257.0, "Hartree–Fock": 1266.2, "MP2": 1258.2, "CCSD(T)": 1259.9, "ZBL": 1329.4, "Kr–C": 1082.1, "Molière": 1485.4}, {"distance_Å": 0.8, "r²SCAN": 757.3, "LDA": 749.2, "PBE0": 755.5, "ωB97M-V": 757.2, "Hartree–Fock": 764.9, "MP2": 757.9, "CCSD(T)": 759.5, "ZBL": 800.9, "Kr–C": 635.1, "Molière": 873.6}, {"distance_Å": 0.9, "r²SCAN": 468.5, "LDA": 462.1, "PBE0": 467.0, "ωB97M-V": 468.3, "Hartree–Fock": 474.8, "MP2": 468.6, "CCSD(T)": 470.0, "ZBL": 497.9, "Kr–C": 383.0, "Molière": 522.1}, {"distance_Å": 1.0, "r²SCAN": 300.1, "LDA": 294.8, "PBE0": 298.9, "ωB97M-V": 299.9, "Hartree–Fock": 305.7, "MP2": 299.9, "CCSD(T)": 301.3, "ZBL": 317.9, "Kr–C": 235.6, "Molière": 315.9}, {"distance_Å": 1.1, "r²SCAN": 198.3, "LDA": 193.6, "PBE0": 197.2, "ωB97M-V": 198.1, "Hartree–Fock": 203.5, "MP2": 197.9, "CCSD(T)": 199.2, "ZBL": 207.7, "Kr–C": 147.1, "Molière": 193.1}, {"distance_Å": 1.2, "r²SCAN": 133.9, "LDA": 129.7, "PBE0": 132.9, "ωB97M-V": 133.6, "Hartree–Fock": 138.5, "MP2": 133.3, "CCSD(T)": 134.7, "ZBL": 138.6, "Kr–C": 92.87, "Molière": 119.0}, {"distance_Å": 1.3, "r²SCAN": 90.95, "LDA": 87.27, "PBE0": 90.25, "ωB97M-V": 91.12, "Hartree–Fock": 95.46, "MP2": 90.47, "CCSD(T)": 91.74, "ZBL": 94.25, "Kr–C": 59.16, "Molière": 73.87}, {"distance_Å": 1.4, "r²SCAN": 61.87, "LDA": 58.58, "PBE0": 61.3, "ωB97M-V": 62.09, "Hartree–Fock": 66.27, "MP2": 61.37, "CCSD(T)": 62.61, "ZBL": 65.21, "Kr–C": 37.95, "Molière": 46.12}, {"distance_Å": 1.5, "r²SCAN": 42.06, "LDA": 39.12, "PBE0": 41.6, "ωB97M-V": 42.3, "Hartree–Fock": 46.27, "MP2": 41.54, "CCSD(T)": 42.72, "ZBL": 45.82, "Kr–C": 24.49, "Molière": 28.94}, {"distance_Å": 1.6, "r²SCAN": 28.57, "LDA": 25.92, "PBE0": 28.19, "ωB97M-V": 28.81, "Hartree–Fock": 32.53, "MP2": 28.03, "CCSD(T)": 29.13, "ZBL": 32.65, "Kr–C": 15.88, "Molière": 18.24}, {"distance_Å": 1.8, "r²SCAN": 12.08, "LDA": 9.896, "PBE0": 11.85, "ωB97M-V": 12.39, "Hartree–Fock": 15.46, "MP2": 11.75, "CCSD(T)": 12.5, "ZBL": 17.19, "Kr–C": 6.759, "Molière": 7.33}, {"distance_Å": 2.0, "r²SCAN": 3.994, "LDA": 1.709, "PBE0": 3.699, "ωB97M-V": 4.027, "Hartree–Fock": 7.015, "MP2": 3.494, "CCSD(T)": 3.95, "ZBL": 9.401, "Kr–C": 2.914, "Molière": 2.982}, {"distance_Å": 2.2, "r²SCAN": 0.004, "LDA": -2.181, "PBE0": -0.35, "ωB97M-V": 0.061, "Hartree–Fock": 3.008, "MP2": 0.287, "CCSD(T)": 0.037, "ZBL": 5.294, "Kr–C": 1.269, "Molière": 1.226}, {"distance_Å": 2.4, "r²SCAN": -1.645, "LDA": -3.673, "PBE0": -1.915, "ωB97M-V": -1.435, "Hartree–Fock": 1.078, "MP2": -2.391, "CCSD(T)": -1.891, "ZBL": 3.046, "Kr–C": 0.557, "Molière": 0.508}], "closest_approach": {"about": "The turning point of a head-on collision with that energy in the centre-of-mass frame, by interpolating each method's energies.", "values": [{"energy_eV": 1, "distance_Å": {"r²SCAN": 2.132, "LDA": 2.027, "PBE0": 2.112, "ωB97M-V": 2.133, "MP2": 2.151, "CCSD(T)": 2.136, "ZBL": 2.82, "Kr–C": 2.258, "Molière": 2.246}, "formulas'_errors_in_%_of_r²SCAN's_distance": {"ZBL": 32.3, "Kr–C": 5.9, "Molière": 5.4}, "of_the_methods_but_Hartree–Fock": {"spread_in_%_of_r²SCAN's_distance": 5.8, "against_ZBL": "all stop the atoms closer together"}}, {"energy_eV": 3, "distance_Å": {"r²SCAN": 2.037, "LDA": 1.957, "PBE0": 2.025, "ωB97M-V": 2.038, "Hartree–Fock": 2.201, "MP2": 2.023, "CCSD(T)": 2.037, "ZBL": 2.406, "Kr–C": 1.993, "Molière": 1.999}, "formulas'_errors_in_%_of_r²SCAN's_distance": {"ZBL": 18.1, "Kr–C": -2.2, "Molière": -1.9}, "of_the_methods_but_Hartree–Fock": {"spread_in_%_of_r²SCAN's_distance": 4.0, "against_ZBL": "all stop the atoms closer together"}}, {"energy_eV": 10, "distance_Å": {"r²SCAN": 1.84, "LDA": 1.798, "PBE0": 1.835, "ωB97M-V": 1.844, "Hartree–Fock": 1.912, "MP2": 1.832, "CCSD(T)": 1.845, "ZBL": 1.979, "Kr–C": 1.708, "Molière": 1.732}, "formulas'_errors_in_%_of_r²SCAN's_distance": {"ZBL": 7.6, "Kr–C": -7.2, "Molière": -5.9}, "of_the_methods_but_Hartree–Fock": {"spread_in_%_of_r²SCAN's_distance": 2.6, "against_ZBL": "all stop the atoms closer together"}}, {"energy_eV": 30, "distance_Å": {"r²SCAN": 1.588, "LDA": 1.565, "PBE0": 1.584, "ωB97M-V": 1.59, "Hartree–Fock": 1.622, "MP2": 1.583, "CCSD(T)": 1.593, "ZBL": 1.626, "Kr–C": 1.454, "Molière": 1.492}, "formulas'_errors_in_%_of_r²SCAN's_distance": {"ZBL": 2.4, "Kr–C": -8.5, "Molière": -6.0}, "of_the_methods_but_Hartree–Fock": {"spread_in_%_of_r²SCAN's_distance": 1.7, "against_ZBL": "all stop the atoms closer together"}}, {"energy_eV": 100, "distance_Å": {"r²SCAN": 1.275, "LDA": 1.266, "PBE0": 1.273, "ωB97M-V": 1.276, "Hartree–Fock": 1.287, "MP2": 1.274, "CCSD(T)": 1.277, "ZBL": 1.284, "Kr–C": 1.184, "Molière": 1.236}, "formulas'_errors_in_%_of_r²SCAN's_distance": {"ZBL": 0.7, "Kr–C": -7.2, "Molière": -3.1}, "of_the_methods_but_Hartree–Fock": {"spread_in_%_of_r²SCAN's_distance": 0.9, "against_ZBL": "all stop the atoms closer together"}}, {"energy_eV": 300, "distance_Å": {"r²SCAN": 1.0, "LDA": 0.996, "PBE0": 0.999, "ωB97M-V": 1.0, "Hartree–Fock": 1.004, "MP2": 1.0, "CCSD(T)": 1.001, "ZBL": 1.013, "Kr–C": 0.95, "Molière": 1.01}, "formulas'_errors_in_%_of_r²SCAN's_distance": {"ZBL": 1.3, "Kr–C": -5.0, "Molière": 1.0}, "of_the_methods_but_Hartree–Fock": {"spread_in_%_of_r²SCAN's_distance": 0.5, "against_ZBL": "all stop the atoms closer together"}}, {"energy_eV": 1000, "distance_Å": {"r²SCAN": 0.745, "LDA": 0.743, "PBE0": 0.744, "ωB97M-V": 0.745, "Hartree–Fock": 0.746, "MP2": 0.745, "CCSD(T)": 0.745, "ZBL": 0.755, "Kr–C": 0.714, "Molière": 0.774}, "formulas'_errors_in_%_of_r²SCAN's_distance": {"ZBL": 1.4, "Kr–C": -4.0, "Molière": 4.0}, "of_the_methods_but_Hartree–Fock": {"spread_in_%_of_r²SCAN's_distance": 0.3, "against_ZBL": "all stop the atoms closer together"}}, {"energy_eV": 3000, "distance_Å": {"r²SCAN": 0.541, "LDA": 0.54, "PBE0": 0.54, "ωB97M-V": 0.541, "Hartree–Fock": 0.541, "MP2": 0.541, "CCSD(T)": 0.541, "ZBL": 0.554, "Kr–C": 0.527, "Molière": 0.573}, "formulas'_errors_in_%_of_r²SCAN's_distance": {"ZBL": 2.5, "Kr–C": -2.5, "Molière": 6.1}, "of_the_methods_but_Hartree–Fock": {"spread_in_%_of_r²SCAN's_distance": 0.2, "against_ZBL": "all stop the atoms closer together"}}]}, "momentum_transfer_cross_section": {"about": "The classical scattering integral of 1 − cos θ over the impact area, at that energy in the centre-of-mass frame, by our own quadrature. A calculated curve counts only where it's positive, so the pair's attraction is left out. The nuclear stopping is the energy that the moving atom loses to one at rest, integrated over the impact area, and so is that area times half its loss in a head-on collision. It's for the elements' mean masses, and leaves out electronic stopping.", "values": [{"energy_eV": 100, "area_Å²": {"r²SCAN": 5.92, "LDA": 5.82, "PBE0": 5.9, "ωB97M-V": 5.93, "MP2": 5.9, "CCSD(T)": 5.95, "ZBL": 5.95, "Kr–C": 4.98, "Molière": 5.36}, "formulas'_errors_in_%_of_r²SCAN's_area": {"ZBL": 0.6, "Kr–C": -15.9, "Molière": -9.4}, "nuclear_stopping": {"Zr on Bi": {"energy_in_the_laboratory_eV": 144, "eV_Å²": {"r²SCAN": 360.0, "ZBL": 362.0}}, "Bi on Zr": {"energy_in_the_laboratory_eV": 329, "eV_Å²": {"r²SCAN": 824.0, "ZBL": 829.0}}}}, {"energy_eV": 300, "area_Å²": {"r²SCAN": 3.73, "LDA": 3.69, "PBE0": 3.72, "ωB97M-V": 3.73, "MP2": 3.73, "CCSD(T)": 3.74, "ZBL": 3.77, "Kr–C": 3.29, "Molière": 3.67}, "formulas'_errors_in_%_of_r²SCAN's_area": {"ZBL": 1.1, "Kr–C": -11.9, "Molière": -1.7}, "nuclear_stopping": {"Zr on Bi": {"energy_in_the_laboratory_eV": 431, "eV_Å²": {"r²SCAN": 680.0, "ZBL": 687.0}}, "Bi on Zr": {"energy_in_the_laboratory_eV": 987, "eV_Å²": {"r²SCAN": 1560.0, "ZBL": 1570.0}}}}, {"energy_eV": 1000, "area_Å²": {"r²SCAN": 2.1, "LDA": 2.09, "PBE0": 2.1, "ωB97M-V": 2.1, "MP2": 2.1, "CCSD(T)": 2.1, "ZBL": 2.16, "Kr–C": 1.92, "Molière": 2.23}, "formulas'_errors_in_%_of_r²SCAN's_area": {"ZBL": 2.6, "Kr–C": -8.4, "Molière": 6.3}, "nuclear_stopping": {"Zr on Bi": {"energy_in_the_laboratory_eV": 1437, "eV_Å²": {"r²SCAN": 1280.0, "ZBL": 1310.0}}, "Bi on Zr": {"energy_in_the_laboratory_eV": 3291, "eV_Å²": {"r²SCAN": 2930.0, "ZBL": 3000.0}}}}, {"energy_eV": 3000, "area_Å²": {"r²SCAN": 1.16, "LDA": 1.15, "PBE0": 1.16, "ωB97M-V": 1.16, "MP2": 1.16, "CCSD(T)": 1.16, "ZBL": 1.2, "Kr–C": 1.08, "Molière": 1.29}, "formulas'_errors_in_%_of_r²SCAN's_area": {"ZBL": 3.9, "Kr–C": -6.3, "Molière": 11.2}, "nuclear_stopping": {"Zr on Bi": {"energy_in_the_laboratory_eV": 4310, "eV_Å²": {"r²SCAN": 2110.0, "ZBL": 2190.0}}, "Bi on Zr": {"energy_in_the_laboratory_eV": 9873, "eV_Å²": {"r²SCAN": 4840.0, "ZBL": 5020.0}}}}]}, "electronic_states": {"about": "In r²SCAN. The screening is the energy as a share of the bare nuclei's repulsion. The spin is the excess of electrons with one spin over those with the other, or 2S. Where S² is well over S(S + 1), the determinant mixes several spin states, and its spin needn't be the true ground state's. Other methods' spins are given where their lowest configuration's differs. A dipole is positive if the second atom's end is. The next configuration's energy is over the lowest's, and is given only where one that was run lies within 1 eV. It has to differ in its numbers of σ, π, δ or φ electrons, or of doubly filled orbitals.", "values": [{"distance_Å": 0.35, "screening": 0.0814, "electrons": "43 σ, 48 π, 24 δ, 8 φ", "spin": 1, "S²": 0.75, "highest_filled_level_eV": -3.26, "dipole_D": -0.54, "next_configuration_eV": 0.09, "starts_tried": 16}, {"distance_Å": 0.4, "screening": 0.0641, "electrons": "42 σ, 50 π, 23 δ, 8 φ", "spin": 3, "S²": 3.76, "highest_filled_level_eV": -3.16, "dipole_D": -3.3, "spin_in_other_methods": {"LDA": 1, "ωB97M-V": 1}, "next_configuration_eV": 0.08, "starts_tried": 22}, {"distance_Å": 0.45, "screening": 0.0505, "electrons": "43 σ, 50 π, 23 δ, 7 φ", "spin": 5, "S²": 8.75, "highest_filled_level_eV": -3.34, "dipole_D": -1.94, "next_configuration_eV": 0.73, "starts_tried": 22}, {"distance_Å": 0.5, "screening": 0.0403, "electrons": "44 σ, 50 π, 24 δ, 5 φ", "spin": 3, "S²": 3.76, "highest_filled_level_eV": -3.6, "dipole_D": -3.78, "next_configuration_eV": 0.59, "starts_tried": 20}, {"distance_Å": 0.6, "screening": 0.0268, "electrons": "44 σ, 51 π, 24 δ, 4 φ", "spin": 1, "S²": 0.76, "highest_filled_level_eV": -4.09, "dipole_D": -4.24, "next_configuration_eV": 0.06, "starts_tried": 21}, {"distance_Å": 0.7, "screening": 0.0184, "electrons": "44 σ, 52 π, 23 δ, 4 φ", "spin": 1, "S²": 0.75, "highest_filled_level_eV": -4.2, "dipole_D": -4.67, "next_configuration_eV": 0.82, "starts_tried": 15}, {"distance_Å": 0.8, "screening": 0.0127, "electrons": "44 σ, 52 π, 23 δ, 4 φ", "spin": 1, "S²": 0.75, "highest_filled_level_eV": -3.71, "dipole_D": -4.18, "starts_tried": 14}, {"distance_Å": 0.9, "screening": 0.00882, "electrons": "44 σ, 52 π, 23 δ, 4 φ", "spin": 1, "S²": 0.75, "highest_filled_level_eV": -3.62, "dipole_D": -4.17, "starts_tried": 14}, {"distance_Å": 1.0, "screening": 0.00628, "electrons": "44 σ, 52 π, 23 δ, 4 φ", "spin": 1, "S²": 0.75, "highest_filled_level_eV": -3.58, "dipole_D": -4.43, "starts_tried": 17}, {"distance_Å": 1.1, "screening": 0.00456, "electrons": "44 σ, 52 π, 23 δ, 4 φ", "spin": 1, "S²": 0.75, "highest_filled_level_eV": -3.42, "dipole_D": -4.63, "next_configuration_eV": 0.69, "starts_tried": 18}, {"distance_Å": 1.2, "screening": 0.00336, "electrons": "44 σ, 52 π, 23 δ, 4 φ", "spin": 1, "S²": 1.15, "highest_filled_level_eV": -3.64, "dipole_D": -3.81, "spin_in_other_methods": {"Hartree–Fock": 3}, "next_configuration_eV": 0.1, "starts_tried": 37}, {"distance_Å": 1.3, "screening": 0.00247, "electrons": "45 σ, 52 π, 22 δ, 4 φ", "spin": 3, "S²": 3.76, "highest_filled_level_eV": -4.11, "dipole_D": -1.35, "next_configuration_eV": 0.31, "starts_tried": 40}, {"distance_Å": 1.4, "screening": 0.00181, "electrons": "45 σ, 52 π, 22 δ, 4 φ", "spin": 3, "S²": 3.77, "highest_filled_level_eV": -4.16, "dipole_D": -1.6, "starts_tried": 32}, {"distance_Å": 1.5, "screening": 0.00132, "electrons": "45 σ, 52 π, 22 δ, 4 φ", "spin": 3, "S²": 3.77, "highest_filled_level_eV": -3.88, "dipole_D": -1.61, "starts_tried": 34}, {"distance_Å": 1.6, "screening": 0.000956, "electrons": "45 σ, 52 π, 22 δ, 4 φ", "spin": 3, "S²": 3.77, "highest_filled_level_eV": -3.42, "dipole_D": -1.42, "next_configuration_eV": 0.23, "starts_tried": 41}, {"distance_Å": 1.8, "screening": 0.000455, "electrons": "46 σ, 52 π, 21 δ, 4 φ", "spin": 3, "S²": 3.77, "highest_filled_level_eV": -4.06, "dipole_D": -2.06, "spin_in_other_methods": {"LDA": 1, "ωB97M-V": 1, "MP2": 1, "CCSD(T)": 1}, "next_configuration_eV": 0.18, "starts_tried": 43}, {"distance_Å": 2.0, "screening": 0.000167, "electrons": "46 σ, 52 π, 21 δ, 4 φ", "spin": 3, "S²": 3.78, "highest_filled_level_eV": -3.82, "dipole_D": -2.88, "spin_in_other_methods": {"LDA": 1, "PBE0": 1, "ωB97M-V": 1, "MP2": 1, "CCSD(T)": 1}, "next_configuration_eV": 0.07, "starts_tried": 49}, {"distance_Å": 2.2, "screening": 1.78e-07, "electrons": "47 σ, 52 π, 20 δ, 4 φ", "spin": 1, "S²": 0.77, "highest_filled_level_eV": -4.46, "dipole_D": -3.86, "spin_in_other_methods": {"Hartree–Fock": 3}, "next_configuration_eV": 0.19, "starts_tried": 36}, {"distance_Å": 2.4, "screening": -8.26e-05, "electrons": "47 σ, 52 π, 20 δ, 4 φ", "spin": 1, "S²": 0.77, "highest_filled_level_eV": -4.4, "dipole_D": -4.54, "next_configuration_eV": 0.13, "starts_tried": 36}]}, "convergence_with_the_basis": [{"distance_Å": 0.5, "r²SCAN_eV": {"double_zeta": 3880.4, "triple_zeta": 3849.5, "quadruple_zeta": 3841.7}, "triple_over_quadruple_in_%": 0.2}, {"distance_Å": 1.0, "r²SCAN_eV": {"double_zeta": 303.9, "triple_zeta": 300.1, "quadruple_zeta": 298.7}, "triple_over_quadruple_in_%": 0.5}, {"distance_Å": 1.6, "r²SCAN_eV": {"double_zeta": 28.87, "triple_zeta": 28.57, "quadruple_zeta": 28.35}, "triple_over_quadruple_in_%": 0.8}, {"distance_Å": 2.0, "r²SCAN_eV": {"double_zeta": 4.004, "triple_zeta": 3.994, "quadruple_zeta": 3.939}, "triple_over_quadruple_in_%": 1.4}], "against_VASP": {"about": "How close VASP's PAW files can come. These are other runs than those above: r²SCAN without spin and with Fermi smearing of 0.3 eV, for the pair and its atoms, so that both codes treat spin and occupations alike. The values are free energies. VASP had its PBE-made files, a cubic box of 11 Å and the stated cutoff. Its error is against PySCF with all electrons, and includes those of its frozen cores, its overlapping spheres, its cutoff and its box, and that of PySCF's basis. The box's reached 3.5% in tests with Cs, at 3 eV. VASP's error is given as a percentage only where the all-electron repulsion is over 3 eV. A null is a run that didn't converge or finish, as VASP's may not where its spheres overlap far.", "values": [{"distance_Å": 1.1, "all_electrons_eV": 196.8, "VASP_eV": {"Zr_sv and Bi at 400 eV": 95.02, "Zr_sv and Bi_d at 400 eV": 134.3, "Zr_sv_GW and Bi_sv_GW at 900 eV": 208.7}, "error_in_%": {"Zr_sv and Bi at 400 eV": -51.7, "Zr_sv and Bi_d at 400 eV": -31.8, "Zr_sv_GW and Bi_sv_GW at 900 eV": 6.1}}, {"distance_Å": 1.2, "all_electrons_eV": 132.3, "VASP_eV": {"Zr_sv and Bi at 400 eV": 73.77, "Zr_sv and Bi_d at 400 eV": 97.74, "Zr_sv_GW and Bi_sv_GW at 900 eV": 138.6}, "error_in_%": {"Zr_sv and Bi at 400 eV": -44.3, "Zr_sv and Bi_d at 400 eV": -26.2, "Zr_sv_GW and Bi_sv_GW at 900 eV": 4.7}}, {"distance_Å": 1.3, "all_electrons_eV": 89.91, "VASP_eV": {"Zr_sv and Bi at 400 eV": 58.8, "Zr_sv and Bi_d at 400 eV": 71.48, "Zr_sv_GW and Bi_sv_GW at 900 eV": 93.03}, "error_in_%": {"Zr_sv and Bi at 400 eV": -34.6, "Zr_sv and Bi_d at 400 eV": -20.5, "Zr_sv_GW and Bi_sv_GW at 900 eV": 3.5}}, {"distance_Å": 1.4, "all_electrons_eV": 61.15, "VASP_eV": {"Zr_sv and Bi at 400 eV": 46.52, "Zr_sv and Bi_d at 400 eV": 51.87, "Zr_sv_GW and Bi_sv_GW at 900 eV": 62.6}, "error_in_%": {"Zr_sv and Bi at 400 eV": -23.9, "Zr_sv and Bi_d at 400 eV": -15.2, "Zr_sv_GW and Bi_sv_GW at 900 eV": 2.4}}, {"distance_Å": 1.5, "all_electrons_eV": 41.34, "VASP_eV": {"Zr_sv and Bi at 400 eV": 35.32, "Zr_sv and Bi_d at 400 eV": 36.89, "Zr_sv_GW and Bi_sv_GW at 900 eV": 41.88}, "error_in_%": {"Zr_sv and Bi at 400 eV": -14.6, "Zr_sv and Bi_d at 400 eV": -10.8, "Zr_sv_GW and Bi_sv_GW at 900 eV": 1.3}}, {"distance_Å": 1.6, "all_electrons_eV": 27.6, "VASP_eV": {"Zr_sv and Bi at 400 eV": 25.29, "Zr_sv and Bi_d at 400 eV": 25.51, "Zr_sv_GW and Bi_sv_GW at 900 eV": 27.74}, "error_in_%": {"Zr_sv and Bi at 400 eV": -8.4, "Zr_sv and Bi_d at 400 eV": -7.6, "Zr_sv_GW and Bi_sv_GW at 900 eV": 0.5}}, {"distance_Å": 1.8, "all_electrons_eV": 11.0, "VASP_eV": {"Zr_sv and Bi at 400 eV": 10.76, "Zr_sv and Bi_d at 400 eV": 10.66, "Zr_sv_GW and Bi_sv_GW at 900 eV": 11.03}, "error_in_%": {"Zr_sv and Bi at 400 eV": -2.2, "Zr_sv and Bi_d at 400 eV": -3.1, "Zr_sv_GW and Bi_sv_GW at 900 eV": 0.3}}, {"distance_Å": 2.0, "all_electrons_eV": 2.502, "VASP_eV": {"Zr_sv and Bi at 400 eV": 2.648, "Zr_sv and Bi_d at 400 eV": 2.53, "Zr_sv_GW and Bi_sv_GW at 900 eV": 2.539}}, {"distance_Å": 2.2, "all_electrons_eV": -1.561, "VASP_eV": {"Zr_sv and Bi at 400 eV": -1.433, "Zr_sv and Bi_d at 400 eV": -1.504, "Zr_sv_GW and Bi_sv_GW at 900 eV": -1.522}}, {"distance_Å": 2.4, "all_electrons_eV": -3.215, "VASP_eV": {"Zr_sv and Bi at 400 eV": -3.142, "Zr_sv and Bi_d at 400 eV": -3.169, "Zr_sv_GW and Bi_sv_GW at 900 eV": -3.179}}]}, "notes_on_the_results": {"doubts": ["At 1.8, 2.2 Å a coupled-cluster amplitude is over 0.25, so one determinant describes the pair poorly, and MP2 and CCSD(T) are less sure there."]}, "run_times": ["a free atom's levels in PySCF, in r²SCAN and then Hartree–Fock, to choose its frozen core, 2 runs (1 atoms): 7 to 11 s each on 16 vCPUs (AMD EPYC, Intel Xeon).", "all-electron runs of a free atom in PySCF: a search of its configurations in r²SCAN, and then LDA, PBE0, ωB97M-V, Hartree–Fock, MP2 and CCSD(T), 2 runs (1 atoms): 87 to 171 s each on 16 vCPUs (AMD EPYC, Intel Xeon).", "all-electron runs of the pair at each distance in PySCF: a search of its configurations in r²SCAN, and then LDA, PBE0, ωB97M-V, Hartree–Fock, MP2 and CCSD(T) (2 atoms): 14,040 s on 32 vCPUs (AMD EPYC).", "a search of the pair's configurations, in all-electron Hartree–Fock in PySCF (2 atoms): 7,691 s on 32 vCPUs (AMD EPYC).", "all-electron runs of a free atom in PySCF, from each high-spin filling of its s and d orbitals: r²SCAN, LDA, PBE0, ωB97M-V, Hartree–Fock, MP2 and CCSD(T) (1 atoms): 260 s on 16 vCPUs (AMD EPYC).", "all-electron r²SCAN single points without spin in PySCF, of the pair and its atoms (2 atoms): 444 s on 16 vCPUs (AMD EPYC)."]}